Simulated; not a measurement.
{"formula": "CsLaPdO3", "space_group": "C2/m", "property": "Bader charges", "method": {"name": "r²SCAN, with Bader's analysis of the density", "program": "our DFT code", "known_error": "In our tests on over 100 crystals, our DFT code's and VASP's mean charges of an element differed by 0.01 e in the median, and by about 0.3 e at most, in perchlorates, where our DFT code's match a calculation with all the electrons."}, "notes": ["Sites are numbered by element in the order of the structure's list, and are given only where an element's atoms differ by 0.05 e or more.", "A Bader charge is not an oxidation state: in a salt it's usually smaller, and in an alloy it also counts how the atoms share the space.", "Our own script averages the atoms' charges, and gives any maximum of the density on a bond between two like atoms of a non-metal or metalloid to those atoms."], "caution": "The crystal's structure or ground state is in some doubt; see the notes after the results.", "values": {"mean_charges_e": {"Cs": 0.8, "La": 2.1, "Pd": 0.75, "O": -1.22}, "charges_of_unlike_sites_e": {"O1": -1.15, "O2": -1.27, "O3": -1.23}, "mean_basin_volumes_Å3": {"Cs": 31.9, "La": 18.4, "Pd": 17.1, "O": 13.6}}, "structure": {"cell": {"a": 13.595, "b": 4.007, "c": 8.198, "beta": 104.37}, "sites": [["Cs", "4i", 0.1405, 0, 0.0629], ["La", "4i", 0.1493, 0, 0.575], ["Pd", "4i", 0.4901, 0, 0.7023], ["O", "4i", 0.0089, 0, 0.3251], ["O", "4i", 0.3323, 0, 0.6213], ["O", "4i", 0.3556, 0, 0.2429]], "relaxed_in": "r²SCAN", "starting_structure": "a calculated one, made by putting other elements into a structure from the Materials Project or the Crystallography Open Database and relaxing it with the learned potential PET-OMat"}, "ground_state": {"method": "r²SCAN", "program": "our DFT code", "energy_above_hull_meV_per_atom": 0, "magnetic_order": "none"}, "notes_on_the_results": {"notes": ["The remaining notes are on the crystal's structure and ground state.", "In our tests on compounds of Rh, Ir, Pd, Pt or Au with oxygen or a halogen, so narrow a gap in r²SCAN was typically 45 to 65% narrower than HSE06's, which may itself be too wide."]}, "run_times": {"this_property": ["Our DFT code, r²SCAN single point with Bader charges (12 atoms, 200 k-points): 39 s on 4 vCPUs (Intel Xeon)."]}}